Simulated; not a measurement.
{"formula": "Al4SnSe7", "space_group": "Pc", "property": "point defect", "of": {"defect": "N on Se's site", "site": ["Se", "2a", 0.2144, 0.2437, 0.9266]}, "method": {"name": "HSE06 supercell at one k-point, with the atoms held where r²SCAN+rVV10 left them after a search in PBEsol, and corrected for its size", "program": "VASP 6.6.1, with our DFT code for the band gap and the permittivities, and pydefect 0.10.1 for the correction", "known_error": "Only two deep acceptors' levels were checked, which were 0.06 and 0.13 eV deeper than measured; it binds localised holes less deeply than our study in r²SCAN, by up to 2 eV in the widest gaps."}, "notes": ["Only the nearest neighbours are listed, so longer bonds may be left out.", "The remaining notes are on the crystal's structure and ground state.", "The gap in r²SCAN+rVV10 is typically 20 to 30% too narrow, by our tests."], "caution": "Some of these results are doubtful; see the notes after them.", "values": {"host_band_gap_eV": 3.21, "stable_charges": [0, -1], "further_charges_may_be_stable": true, "transition_levels": [{"charges": "0/-1", "above_valence_band_eV": 0.47, "below_conduction_band_eV": 2.74}]}, "structure": {"cell": {"a": 7.597, "b": 6.685, "c": 13.022, "beta": 106.45}, "sites": [["Al", "2a", 0, 0.0598, 0], ["Al", "2a", 0.2489, 0.4235, 0.5067], ["Al", "2a", 0.3708, 0.2467, 0.2404], ["Al", "2a", 0.5041, 0.0722, 0.0025], ["Sn", "2a", 0.8457, 0.3657, 0.1917], ["Se", "2a", 0.0914, 0.0582, 0.1922], ["Se", "2a", 0.2144, 0.2437, 0.9266], ["Se", "2a", 0.3669, 0.4165, 0.693], ["Se", "2a", 0.4807, 0.2654, 0.4364], ["Se", "2a", 0.6058, 0.053, 0.1946], ["Se", "2a", 0.7304, 0.2618, 0.9534], ["Se", "2a", 0.958, 0.2732, 0.4354]], "relaxed_in": "r²SCAN+rVV10", "starting_structure": "a guess, made by putting other elements into another crystal's structure, and relaxing or resizing it with learned potentials"}, "ground_state": {"method": "r²SCAN+rVV10", "program": "our DFT code", "energy_above_hull_meV_per_atom": 0, "magnetic_order": "none"}, "notes_on_the_results": {"notes": ["Charges from +1 to −1 were calculated, in a supercell of 48 atoms whose images lie 10.1 Å apart. There, at one mean-value k-point, away from Γ, VASP relaxed ten defect structures with PBEsol, and then, with r²SCAN+rVV10, the best at each charge that the defect held. A relaxation stops, often at its first step in the second functional, once it is predicted to gain under 4 meV more in the first or 8 meV in the second, and that gain is counted. One that runs out of steps may have up to 50 meV left. The size correction (after Kumagai and Oba) uses a static permittivity of 7.3 to 19.4 by axis. Of three sites it is on the one that is lowest at a charge of −1, by 0.59 and 0.92 eV in PBEsol. Its other charges were started only there, and on another site its levels may differ. Of the seven sites that Se has, only three were calculated.", "VASP then ran HSE06 on three of the defect's structures and on the perfect cell, with the atoms held. Those are the states that were stable in r²SCAN or might become so, and the hybrid hasn't tested any other charge. The valence-band top is the perfect cell's highest level, moved by r²SCAN's step from its k-point to the true top, and the gap of 3.2 eV is HSE06's by our DFT code. These values leave out spin–orbit coupling, which narrows the ground state's gap by 0.07 eV.", "As the Fermi level rises through the gap, the defect's charge goes from 0 to −1. (0/−1) lies 0.47 eV above the valence-band top and 2.74 eV below the conduction-band bottom. No positive state was found to be stable in the gap (but no starting structure put a second hole into the first one's distortion).", "Counting from the valence-band top, the study from r²SCAN+rVV10's energies, in the same gap, has (0/−1) at 0.60 eV. That study's energy at a charge of 0 isn't plain r²SCAN's, whose self-interaction tends to spread a carrier. The trapped hole's energy is taken from its orbital, as calculated in the same structure without that carrier.", "At a charge of −1, it has 3 Al at 1.84 Å, where Se had 3 Al at 2.44 Å, and lies 0.6 Å off the site. At a charge of 0, with one unpaired electron and 66% of the atoms' spin on one Sn and two Se, it has 3 Al at 1.84 Å, where Se had 3 Al at 2.44 Å, and lies 0.5 Å off the site.", "At a charge of 0 a carrier has a wide orbital, which in so small a cell gains up to 0.10 eV too much by exchange with itself, so it may be bound that much less. With self-interaction taken out, the study in r²SCAN traps a hole 0.60 eV from the valence-band top, at a charge of 0. Methods can differ by half an eV or more on such a carrier, even on one structure.", "At a charge of +1 at least one starting structure didn't settle, or rearranged the whole cell, and is left out. At a charge of +1, r²SCAN+rVV10's own state would be stable. It is left out, since this method can't put a further hole's energy on the same footing as the trapped first one's, so the defect may well turn positive.", "HSE06 often makes so wide a gap too narrow, by a few tenths of an eV or, in the widest, by over 2 eV, so levels may lie further from one edge or both than is given, and one just inside the true gap may be missed."]}, "run_times": {"this_property": ["Our DFT code, r²SCAN single point (24 atoms, 18 k-points): 26 s on 4 vCPUs (AMD EPYC).", "Our DFT code, r²SCAN single point (24 atoms, 72 k-points): 26 s on 16 vCPUs (AMD EPYC).", "Our DFT code, r²SCAN single point with band energies, 5 runs (24 atoms): from 15 s (18 k-points, bands at 8 k-points) to 51 s (18 k-points, bands at 69 k-points) on 16 vCPUs (AMD EPYC), summing to 2.4 min.", "Our DFT code, HSE06 single point with band energies (24 atoms, 18 k-points, bands at 5 k-points): 4.8 min on 32 vCPUs (AMD EPYC).", "Our DFT code, r²SCAN DFPT Γ-point phonons, permittivity and Born charges with their ground state (24 atoms, 18 k-points, further k-points of its own for the field's response): 2.7 min on 16 vCPUs (AMD EPYC).", "Our DFT code, r²SCAN DFPT Γ-point phonons with their ground state (24 atoms, 60 k-points): 3.5 min on 16 vCPUs (AMD EPYC).", "pydefect, finite-size charge corrections, 18 runs: 2 to 3 s each on 4 vCPUs, summing to 39 s.", "Its runs, timed or not, include those on the perfect crystal, and the semilocal search for the defect's structures."]}}